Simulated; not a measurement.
{"formula": "WPd7", "space_group": "I4/mmm", "property": "Bader charges", "method": {"name": "r²SCAN, with Bader's analysis of the density", "program": "our DFT code", "known_error": "In our tests on over 100 crystals, our DFT code's and VASP's mean charges of an element differed by 0.01 e in the median, and by about 0.3 e at most, in perchlorates, where our DFT code's match a calculation with all the electrons."}, "notes": ["Sites are numbered by element in the order of the structure's list, and are given only where an element's atoms differ by 0.05 e or more.", "A Bader charge is not an oxidation state: in a salt it's usually smaller, and in an alloy it also counts how the atoms share the space.", "Our own script averages the atoms' charges, and gives any maximum of the density on a bond between two like atoms of a non-metal or metalloid to those atoms.", "Electrons between the atoms, as in an electride, count as an atom's unless the density has a maximum there.", "The values leave out spin–orbit coupling."], "values": {"mean_charges_e": {"W": 1.2, "Pd": -0.17}, "charges_of_unlike_sites_e": {"Pd1": -0.27, "Pd2": -0.09, "Pd3": -0.19}, "mean_basin_volumes_Å3": {"W": 13.6, "Pd": 15.1}}, "structure": {"cell": {"a": 3.926, "c": 15.467}, "sites": [["W", "2a", 0, 0, 0], ["Pd", "2b", 0, 0, 0.5], ["Pd", "4e", 0, 0, 0.2523], ["Pd", "8g", 0, 0.5, 0.1197]], "relaxed_in": "r²SCAN", "starting_structure": "a calculated one from the Alexandria database"}, "ground_state": {"method": "r²SCAN", "program": "our DFT code", "energy_above_hull_meV_per_atom": 48, "magnetic_order": "none"}, "run_times": {"this_property": ["Our DFT code, r²SCAN single point with Bader charges (8 atoms, 800 k-points): 24 s on 4 vCPUs (AMD EPYC)."]}}